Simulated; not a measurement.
{"step": "Ru(CO)* → Ru* + CO*", "face": "Ru(10-15)", "about": "Part of a network of reactions for the thermal atomic layer deposition of Ru on itself. The slab was cut from the crystal at rev-vdW-DF2's lattice (a = 2.711, c = 4.276 Å), and is 7.2 Å thick, with its lowest 50% of atoms held. It has narrow (0001) terraces, between steps of both close-packed sorts. In rev-vdW-DF2's tests of this slab with Cl, CO and an adatom, a finer k-mesh than the energies' moved an energy of adsorption by up to 0.01 eV (0.6%), a wider cell (where the site was the same) by 0.01 eV (0.6%), and more held layers by 0.13 eV (7.0%), where the percentages are of those energies' mean size.", "method": "Plane-wave PAW DFT in our DFT code. rev-vdW-DF2 made the structures and vibrations, from starts that learned potentials proposed, and r²SCAN+rVV10, optB88-vdW and RPBE are single points on those structures. optB88-vdW is close kin to rev-vdW-DF2, so their agreement shows little, and RPBE has no dispersion, so it binds large fragments too weakly. A star marks what is adsorbed. Each fragment is alone in its cell on a clean face, where a film that grows is crowded and rough. Energies are electronic, with no zero-point energy unless they say so. The slab is Ru80, with its lowest 40 atoms held, in a cell of 1.35 nm² by 22.5 Å, with a dipole correction. Its k-mesh is 2×2 shifted for structures and 3×3 for energies, which are extrapolated from a Gaussian smearing of 0.2 eV. Each energy had a search for lower electronic states. rev-vdW-DF2's also tested for a magnet, and the other methods have spin only where it found one. Wavenumbers are with the slab held still, so by the reduced mass the stretch of a bond to one of its atoms is too low, by up to about half where that atom is much the lighter. Reactants and products are each at their lowest found, and apart, from runs that aren't among those timed here. Atoms count as bonded within 1.22 times the sum of their covalent radii plus 0.1 Å, and hollows of different stacking aren't told apart.", "search": "The learned potential PET-MAD began 18 scans and 40 guesses with the bonds half made, and refined the lowest, which it also tried at 24 other places. Another learned potential climbed from 32 copies of the lowest tops. DFT tried 3 of the lowest paths, and a lower one may exist. Moves between sites and conformers are taken to be faster than the step. One calculator jumped between all these structures, which is the likely cause of any warning on its trajectory's energy.", "known_errors": ["Against 15 barriers of small molecules on Ru, Rh, Ir and NiAl, derived from measurements (three are those of functionals that match molecular beams, one of them RPBE), the mean absolute error was 0.41 eV (46% of the mean size) in rev-vdW-DF2, 0.50 (55%) in r²SCAN+rVV10, 0.35 (39%) in optB88-vdW and 0.16 (18%) in RPBE. On average rev-vdW-DF2 put the 7 from the gas 0.56 eV (77%) too low, the 5 splittings on the surface 0.29 eV (31%) too low and the 3 recombinations 0.28 eV (22%) too high. In rev-vdW-DF2, 29 differences between them of over 0.2 eV (0.87 on average) were 58% off, and 86% had the right sign. So rev-vdW-DF2 missed our pass mark (0.2 eV and 25%, with differences under 50% off and 85% right in sign). RPBE met it. Trends between faces are barely tested. No measured case had a halogen, a precursor or a large ligand, or was on Mo or a silicide.", "In all 26 whole reactions that were checked against tabulated enthalpies (of metal halides, carbonyls and RuO₄), all four methods put the way from the gaseous precursor to the film too far uphill, by a mean 1.6 to 1.9 eV a molecule (47% to 57% of the mean size). Their spread doesn't show this error, and how it's shared among the steps is unknown.", "A random 162 steps were searched again on PET-MAD alone, about three times as hard and from another seed. In rev-vdW-DF2 its top was over 0.1 eV lower (about 14% of a typical barrier) in 24, and that much higher in 11. Only 10 of the lower ones were converged saddles that lead to the products, and those were at most 0.5 eV lower.", "As a test of the program alone, VASP made r²SCAN+rVV10 single points on the same structures for 1099 steps of smaller fragments without spin. Its barriers differed from our DFT code's by a mean 0.004 eV (0.6% of their mean size), and by at most 0.03."], "outcome": "The top is a saddle that was converged on DFT's forces, with a negative curvature along its mode. DFT relaxations from its two sides gave the structures before and after it. Those could stop at 0.05 eV/Å, so either may be a shelf and no true minimum.", "top_above_the_reactants_eV": {"rev-vdW-DF2": 0.19, "r²SCAN+rVV10": 0.19, "optB88-vdW": 0.19, "RPBE": 0.26, "range": "0.07 eV, 34% of their mean size (0.00 eV without RPBE)"}, "reaction_energy_eV": {"rev-vdW-DF2": -0.05, "r²SCAN+rVV10": -0.1, "optB88-vdW": -0.01, "RPBE": 0.27, "range": "0.37 eV, 344% of their mean size (0.09 eV without RPBE)", "signs": "differ, but only by RPBE's"}, "rates": {"about": "By transition-state theory, at kT/h over the highest in free energy of the top and the two sides, with no tunnelling, diffusion or count of equivalent paths. Where two fragments meet, a constant is per site, and is to be multiplied by both coverages. The adsorbate's atoms vibrate harmonically on a rigid slab, with imaginary modes and those under 50 cm⁻¹ raised to that, which understates the entropy of what is loosely bound.", "°C": [200, 300, 400], "forward": {"rev-vdW-DF2_zero_point_change_to_the_top_eV": -0.01, "rev-vdW-DF2_prefactor_over_the_top_at_300_°C_per_s": "2.8e+12", "log10_rate_constant_per_s": {"rev-vdW-DF2": [10.5, 10.8, 11.1], "r²SCAN+rVV10": [10.5, 10.8, 11.1], "optB88-vdW": [10.5, 10.9, 11.1], "RPBE": [9.6, 10.1, 10.5], "range": [0.9, 0.8, 0.6], "range_without_RPBE": [0.0, 0.1, 0.0]}}, "backward": {"rev-vdW-DF2_zero_point_change_to_the_top_eV": 0.0, "rev-vdW-DF2_prefactor_over_the_top_at_300_°C_per_s": "1.2e+13", "log10_rate_constant_per_s": {"rev-vdW-DF2": [10.4, 10.9, 11.3], "r²SCAN+rVV10": [10.0, 10.6, 11.0], "optB88-vdW": [10.9, 11.3, 11.6], "RPBE": [13.0, 13.1, 13.1], "range": [3.0, 2.5, 2.1], "range_without_RPBE": [0.9, 0.7, 0.6]}}}, "in_rev-vdW-DF2": {"apart": {"Ru(CO)*": "Ru to 5 Ru; C to 2 Ru", "Ru*": "Ru to 5 Ru", "CO*": "C to 3 Ru; O to 2 Ru"}, "along_the_path": {"before": {"eV_against_the_top_on_the_structures_mesh": -0.06, "parting_Ru1–O3_Å": 2.31, "bonded": "Ru to 5 Ru; C to 3 Ru"}, "top": {"eV_against_the_top_on_the_structures_mesh": 0.0, "parting_Ru1–O3_Å": 2.94, "bonded": "Ru to 5 Ru; C to 2 Ru"}, "after": {"eV_against_the_top_on_the_structures_mesh": -0.09, "parting_Ru1–O3_Å": 3.65, "bonded": "Ru to 5 Ru; C to 3 Ru"}}, "at_the_top": {"bonds_to_the_slab_Å": {"Ru1–Ru(s)": [2.52, 2.53, 2.53, 2.55, 2.69], "C2–Ru(s)": [2.01, 2.08]}, "own_bonds_Å": {"C2–O3": 1.2}, "bader_charge_e": -0.43, "bader_charges_e": {"Ru1": 0.05, "C2": 0.62, "O3": -1.1}, "work_function_eV": {"clean": 4.87, "with_it": 5.03}, "d_band_centre_of_the_bonded_atoms_when_clean_eV": -1.43, "largest_move_of_a_slab_atom_Å": 0.1, "wavenumbers_cm-1": "40i 113 119 134 190 295 323 376 1676", "structure_Å": "Ru1 0.00 0.00 0.63; C2 -2.87 -0.99 1.17; O3 -2.30 -0.90 2.22; Ru(s) -0.32 1.37 -1.47; Ru(s) -0.01 -1.41 -1.47; Ru(s) -2.34 -0.23 -0.69; Ru(s) 1.86 1.54 -0.12; Ru(s) 2.17 -1.12 -0.13; Ru(s) -4.30 -1.83 0.04"}}, "run_times": ["a search for a fragment's poses with the learned potential PET-MAD (83 atoms): 444 s on 16 vCPUs (Intel Xeon).", "a search for a step's saddles with the learned potential PET-MAD (83 atoms): 1,070 s on 16 vCPUs (AMD EPYC).", "rev-vdW-DF2 search for a saddle and its ends in our DFT code, with the learned potential PET-MAD choosing the steps (83 atoms): 957 s on 16 vCPUs (AMD EPYC).", "rev-vdW-DF2 relaxation of a slab in our DFT code (80 atoms): 45 s on 16 vCPUs (AMD EPYC).", "rev-vdW-DF2 single point on a slab in our DFT code, with a search for lower electronic states, 3 runs (80 to 83 atoms): 29 to 1,056 s each on 16 vCPUs (AMD EPYC, Intel Xeon).", "r²SCAN+rVV10 single point on a slab in our DFT code, with a search for lower electronic states, 2 runs (80 to 83 atoms): 156 to 190 s each on 16 vCPUs (AMD EPYC).", "optB88-vdW single point on a slab in our DFT code, with a search for lower electronic states, 2 runs (80 to 83 atoms): 54 to 103 s each on 16 vCPUs (AMD EPYC, Intel Xeon).", "RPBE single point on a slab in our DFT code, with a search for lower electronic states, 2 runs (80 to 83 atoms): 37 to 61 s each on 16 vCPUs (AMD EPYC).", "searches for saddles and their ends with a learned potential, and not DFT (83 atoms): 37 s on one shared H100.", "rev-vdW-DF2 force constants of an adsorbate by finite differences in our DFT code (83 atoms): 1,626 s on 16 vCPUs (Intel Xeon)."]}